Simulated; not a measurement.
{"formula": "Na2NbOF5", "space_group": "Cm", "property": "relaxed structure and formation energy", "method": {"name": "r²SCAN", "program": "dft", "known_error": "On oxides and halides in our tests, it missed measured formation enthalpies by 0.07 eV per atom and volumes by 1% on average. Its competing phases and elements may have used any of our builds. Put on one zero, their energies agreed within 0.13 meV per atom in nine of ten, but about one magnetic run in fifty ended in another state."}, "notes": ["A learned potential took the relaxation's first steps, and DFT finished it. No distortion of lower symmetry was looked for, except any that an order of spins or orbitals brings, so the crystal may be unstable against one.", "The hull is built from a list of measured and predicted phases of these elements, in the same method. Most of those were relaxed by a learned potential and then loosely by DFT, which in a few left the potential's cell as it was.", "In our tests the cohesive energies of 22 transition metals missed by 0.4 eV per atom on average, and a compound carries its elements' errors in proportion.", "A label such as F1 counts that element's sites, in the structure's order.", "The formation energy is relative to bcc Na, bcc Nb, O₂ molecules and F₂ molecules.", "Our list of phases has no other structure of this formula, so none was compared.", "In a wide-gap oxide of Ti, V, Nb, Ta, Mo or W, the gap in r²SCAN is typically 0 to 15% below the measured edge of absorption, by our tests."], "values": {"formation_energy_eV_per_atom": -3.192, "energy_above_hull_meV_per_atom": 15, "cohesive_energy_eV_per_atom": 4.95, "band_gap_eV": 5.0, "gap_is_direct": true, "least_direct_gap_eV": 5.0, "density_g_per_cm3": 3.43, "volume_Å3_per_atom": 13.43, "magnetic_order": "none", "dimensions_of_bonding": 3, "is_polar": true, "nearest_neighbours_Å": {"Nb–O": 1.74, "Nb–F": 1.96, "Na–F": 2.24}, "neighbours": {"Na": "5 F at 2.24 to 2.34 Å and 1 O at 2.32 Å [NaF₅O octahedron, angles 79 to 96°]", "Nb": "1 O at 1.74 Å and 5 F (2 at 1.96, 2 at 1.97 and 1 at 2.09 Å) [NbOF₅ octahedron, uneven bonds, angles 84 to 96°]", "O": "1 Nb at 1.74 Å and 2 Na at 2.32 Å", "F1": "1 Nb at 2.09 Å and 2 Na at 2.24 Å", "F2": "1 Nb at 1.96 Å and 2 Na at 2.30 and 2.34 Å", "F3": "1 Nb at 1.97 Å and 2 Na at 2.26 and 2.32 Å"}, "shortest_distances_of_other_pairs_Å": {"Na–Na": 3.07, "Na–Nb": 3.79}, "lowest_mixture_of_other_formulas": [{"formula": "Na3NbF8", "space_group": "C2/c", "share_of_atoms": 0.667, "formation_energy_eV_per_atom": -3.264, "structure_is_by_analogy": true}, {"formula": "NaNbO2F2", "space_group": "P2_1/c", "share_of_atoms": 0.333, "formation_energy_eV_per_atom": -3.092, "structure_is_from": "the Materials Project"}], "energy_above_that_mixture_meV_per_atom": 15}, "structure": {"cell": {"a": 5.443, "b": 9.375, "c": 4.739, "beta": 90.59}, "sites": [["Na", "4b", 0, 0.1637, 0], ["Nb", "2a", 0.4809, 0, 0.4855], ["O", "2a", 0.2188, 0, 0.2703], ["F", "2a", 0.7934, 0, 0.7472], ["F", "4b", 0.1561, 0.3504, 0.2782], ["F", "4b", 0.3622, 0.1474, 0.7462]], "relaxed_in": "r²SCAN", "before_relaxation": {"source": "a calculated one from the Alexandria database", "space_group": "Cm", "cell": {"a": 5.559, "b": 9.586, "c": 4.832, "beta": 90.77}, "sites": [["Na", "4b", 0, 0.163, 0], ["Nb", "2a", 0.4825, 0, 0.487], ["O", "2a", 0.22, 0, 0.2722], ["F", "2a", 0.7961, 0, 0.746], ["F", "4b", 0.1551, 0.3515, 0.2781], ["F", "4b", 0.364, 0.1465, 0.7469]]}}, "notes_on_the_results": {"notes": ["Through its 1 O and 5 F, Na shares edges with 3 Na, and corners with 6 Nb. Through its 1 O and 5 F, Nb shares corners with 12 Na.", "No moments survive from a start with parallel spins.", "The band gap is direct, at the zone-boundary point k = (0, 1, 0). Here k is in the reciprocal axes of the conventional cell."]}, "run_times": {"relaxation_and_ground_state": ["The learned potential PET-MAD, first guess at the structure, which DFT may not use (9 atoms): 14 s on 4 vCPUs (AMD EPYC).", "r²SCAN single point, 2 runs (9 atoms): 21 s (80 k-points, spin-polarised) and 26 s (320 k-points) on 4 vCPUs (Intel Xeon).", "r²SCAN relaxation (9 atoms, 80 k-points, 4 steps): 17 s on 4 vCPUs (Intel Xeon).", "r²SCAN single point with band energies, 2 runs (9 atoms, 80 k-points): 9 s (bands at 5 k-points) and 33 s (bands at 156 k-points) on 4 vCPUs (Intel Xeon).", "Together these used 8.0 vCPU-minutes."]}}